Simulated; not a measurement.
{"formula": "Pa2N3F", "space_group": "C2/m", "property": "spin–orbit splittings at the band edges", "method": {"name": "r²SCAN with spin–orbit coupling", "program": "dft", "known_error": "In our tests on 11 semiconductors with no atom heavier than tellurium, r²SCAN's split-off energies were typically 5% under the measured ones (in Carrier and Wei, arXiv:cond-mat/0403409), while its gaps are usually too narrow, and its spin splittings have had only one test against measurement (Sakano et al., arXiv:1205.3005)."}, "notes": ["The bands, and so the gap, were made self-consistent with spin–orbit coupling, with no atom moved.", "The crystal has an inversion, which with time reversal keeps every level twofold, so no band's spins are split.", "Coordinates of k are in the reciprocal axes of the conventional cell.", "The remaining notes are on the crystal's structure and ground state.", "Few compounds of Pa have been made, so a missing competing phase is likelier than usual.", "The gap in r²SCAN is typically 20 to 30% too narrow, by our tests."], "structure": {"cell": {"a": 12.871, "b": 3.852, "c": 6.7, "beta": 100.14}, "sites": [["Pa", "4i", 0.1276, 0, 0.3926], ["Pa", "4i", 0.3617, 0, 0.1385], ["N", "4i", 0.0662, 0, 0.6887], ["N", "4i", 0.1874, 0, 0.0765], ["N", "4i", 0.3152, 0, 0.4538], ["F", "4i", 0.4445, 0, 0.8249]], "relaxed_in": "r²SCAN", "starting_structure": "a guess, made by putting other elements into another crystal's structure, and relaxing or resizing it with learned potentials"}, "values": {"r²SCAN_gap_without_the_coupling_eV": 2.04, "r²SCAN_gap_with_the_coupling_eV": 1.95, "valence_top_at": "near k = (0.96, 0.32, 0)", "conduction_bottom_at": "near k = (0.63, 0.49, −0.5)", "valence_spin_splitting_meV": 0, "valence_spin_splitting_coefficient_α_eV_Å": 0, "conduction_spin_splitting_meV": 0, "conduction_spin_splitting_coefficient_α_eV_Å": 0}, "ground_state": {"method": "r²SCAN", "program": "dft", "energy_above_hull_meV_per_atom": 0, "magnetic_order": "none"}, "notes_on_the_results": {"notes": ["Without the coupling, neither edge is a threefold level that lies clear of the other bands, so no split-off energy is given."]}, "run_times": {"this_property": ["r²SCAN+SOC single point with band energies (12 atoms, 72 k-points, with a search for the band edges over many further k-points): 15 s on 16 vCPUs (AMD EPYC)."]}}